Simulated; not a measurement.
{"fragment": "Br2", "formula": "Br2", "face": "γ-TiAl(110)", "about": "Part of a network of reactions for the thermal atomic layer deposition of TiAl on itself. The slab was cut from the crystal at rev-vdW-DF2's lattice (a = 2.808, c = 4.064 Å), and is 8.4 Å thick, with its lowest 57% of atoms held and Al outermost. Its indices are those of the usual four-atom cell, whose a is √2 times that one. In rev-vdW-DF2 it had the lowest surface energy, by only 1 to 3%, of 8 endings of 5 low-index faces that aren't polar, each in its smallest cell, at chemical potentials midway between those of the film's equilibria with its two neighbouring solids. In rev-vdW-DF2's tests of this slab with Cl, CO and an adatom, a finer k-mesh than the energies' moved an energy of adsorption by up to 0.02 eV (1.3%), a wider cell (where the site was the same) by 0.02 eV (1.4%), and more held layers by 0.09 eV (6.0%), where the percentages are of those energies' mean size. The film is taken to be this form of the crystal, though it may grow in another, or be amorphous. The clean slab has no moment in rev-vdW-DF2, but r²SCAN+rVV10 has a magnetic state that is 5 meV an atom lower, which isn't used.", "method": "Plane-wave PAW DFT. rev-vdW-DF2 made the structures and vibrations, from starts that learned potentials proposed, and r²SCAN+rVV10, optB88-vdW and RPBE are single points on those structures. optB88-vdW is close kin to rev-vdW-DF2, so their agreement shows little, and RPBE has no dispersion, so it binds large fragments too weakly. A star marks what is adsorbed. Each fragment is alone in its cell on a clean face, where a film that grows is crowded and rough. Energies are electronic, with no zero-point energy unless they say so. The slab is Al48Ti36, with its lowest 48 atoms held, in a cell of 1.37 nm² by 27.5 Å, with a dipole correction. Its k-mesh is 2×2 shifted for structures and 3×3 for energies, which are extrapolated from a Gaussian smearing of 0.2 eV. Each energy had a search for lower electronic states. rev-vdW-DF2's also tested for a magnet, and the other methods have spin only where it found one. Free molecules and solids were relaxed in rev-vdW-DF2 too, in cells and meshes of their own, and each method has one cutoff for them and the slab. Atoms count as bonded within 1.22 times the sum of their covalent radii plus 0.1 Å, and hollows of different stacking aren't told apart. Wavenumbers are with the slab held still, so by the reduced mass the stretch of a bond to one of its atoms is too low, by up to about half where that atom is much the lighter.", "search": "The learned potential PET-MAD relaxed 40 starts, which were made by docking it at random sites. It then tried 16 changes to the lowest. Another learned potential relaxed 48 more starts. DFT relaxed 2 of the proposed structures.", "known_errors": ["Against 9 binding energies of H, O and small molecules on Ru, Rh and Ir, derived from measurements, the mean absolute error was 0.33 eV (29% of the mean size) in rev-vdW-DF2, 0.49 (43%) in r²SCAN+rVV10, 0.33 (29%) in optB88-vdW and 0.29 (25%) in RPBE. In rev-vdW-DF2, all of them were too strong. RPBE's error is mostly that of NH₃ and two alkanes, which it binds too weakly or not at all. In rev-vdW-DF2, 7 differences between them of over 0.2 eV (0.61 on average) were 25% off, and 100% had the right sign. So rev-vdW-DF2 missed our pass mark (0.2 eV and 25%, with differences under 50% off and 85% right in sign). Trends between faces are barely tested. No measured case had a halogen, a precursor or a large ligand, or was on Mo or a compound.", "A random 75 early fragments were searched again, about three times as hard and from another seed. In rev-vdW-DF2 that found a state over 0.1 eV lower (3% of a mean formation energy) in 6 of them, by at most 0.8 eV. The larger ones among them had had about 50 to 65 starts on PET-MAD, where later ones have 112."], "first_starts_that_became_something_else_on_PET-MAD": {"2 Br*": 38}, "outcome": "No minimum was found in which it stays whole. In rev-vdW-DF2 the lowest of its starts relaxed to 2 Br*.", "run_times": ["a search for a fragment's poses with the learned potential PET-MAD (86 atoms): 200 s on 16 vCPUs (AMD EPYC).", "relaxations with a learned potential, and not DFT (86 atoms): 8 s on one shared H100.", "rev-vdW-DF2 relaxation of a slab, 3 runs (84 to 86 atoms): 24 to 462 s each on 16 vCPUs (AMD EPYC, Intel Xeon).", "rev-vdW-DF2 single point on a slab, with a search for lower electronic states, 2 runs (84 atoms): 22 to 315 s each on 16 vCPUs (AMD EPYC).", "r²SCAN+rVV10 single point on a slab, with a search for lower electronic states (84 atoms): 122 s on 16 vCPUs (AMD EPYC).", "optB88-vdW single point on a slab, with a search for lower electronic states (84 atoms): 37 s on 16 vCPUs (AMD EPYC).", "RPBE single point on a slab, with a search for lower electronic states (84 atoms): 27 s on 16 vCPUs (AMD EPYC)."]}